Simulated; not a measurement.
{"formula": "LiUO2(PO4)", "space_group": "P-1", "property": "Bader charges", "method": {"name": "r²SCAN, with Bader's analysis of the density", "program": "our DFT code", "known_error": "In our tests on over 100 crystals, our DFT code's and VASP's mean charges of an element differed by 0.01 e in the median, and by about 0.3 e at most, in perchlorates, where our DFT code's match a calculation with all the electrons."}, "notes": ["Sites are numbered by element in the order of the structure's list, and are given only where an element's atoms differ by 0.05 e or more.", "A Bader charge is not an oxidation state: in a salt it's usually smaller, and in an alloy it also counts how the atoms share the space.", "Our own script averages the atoms' charges, and gives any maximum of the density on a bond between two like atoms of a non-metal or metalloid to those atoms.", "The values leave out spin–orbit coupling.", "The remaining notes are on the crystal's structure and ground state.", "Where empty 5f levels set the gap, that in r²SCAN can be far narrower than a hybrid functional's, and we haven't tested it against measurement.", "With spin–orbit coupling a gap in r²SCAN is usually too narrow, so it needn't be nearer the real one than the gap without."], "caution": "The crystal's structure or ground state is in some doubt; see the notes after the results.", "values": {"mean_charges_e": {"Li": 0.92, "U": 3.11, "P": 3.88, "O": -1.32}, "charges_of_unlike_sites_e": {"O1": -0.97, "O2": -0.96, "O3": -0.96, "O4": -1.52, "O5": -0.91, "O6": -1.51, "O7": -1.51, "O8": -1.5, "O9": -1.52, "O10": -1.52, "O11": -1.49, "O12": -1.46}, "mean_basin_volumes_Å3": {"Li": 3.3, "U": 14.9, "P": 2.8, "O": 16.0}}, "structure": {"cell": {"a": 5.019, "b": 9.908, "c": 10.949, "alpha": 64.56, "beta": 76.73, "gamma": 76.47}, "sites": [["Li", "2i", 0.0506, 0.3846, 0.2624], ["Li", "2i", 0.0593, 0.9089, 0.1991], ["U", "2i", 0.0052, 0.7228, 0.0163], ["U", "2i", 0.4898, 0.7931, 0.4809], ["P", "2i", 0.4241, 0.1084, 0.2358], ["P", "2i", 0.4402, 0.5864, 0.2786], ["O", "2i", 0.1566, 0.7674, 0.5836], ["O", "2i", 0.1741, 0.1861, 0.6186], ["O", "2i", 0.1996, 0.1077, 0.9721], ["O", "2i", 0.2172, 0.2458, 0.162], ["O", "2i", 0.2226, 0.556, 0.01], ["O", "2i", 0.2596, 0.4339, 0.7954], ["O", "2i", 0.2519, 0.7082, 0.176], ["O", "2i", 0.2849, 0.8813, 0.8486], ["O", "2i", 0.3301, 0.9591, 0.2658], ["O", "2i", 0.332, 0.4333, 0.3411], ["O", "2i", 0.4339, 0.0979, 0.3795], ["O", "2i", 0.4366, 0.64, 0.3906]], "relaxed_in": "r²SCAN", "starting_structure": "a calculated one from the Materials Project"}, "ground_state": {"method": "r²SCAN", "program": "our DFT code", "energy_above_hull_meV_per_atom": 5, "magnetic_order": "none"}, "notes_on_the_results": {"notes": ["The remaining notes are on the crystal's structure and ground state.", "Started from a learned potential's guess instead, DFT relaxes the crystal into another form, with space group P-1 and 15.60 Å³ per atom, which is 5 meV per atom lower.", "The crystal lies 5 meV per atom above another structure of this formula, one built by analogy with a form of LiUAsO₆, in space group P-1 too but 13% larger in volume."]}, "run_times": {"this_property": ["Our DFT code, r²SCAN single point with Bader charges (36 atoms, 84 k-points): 47 s on 16 vCPUs (AMD EPYC)."]}}